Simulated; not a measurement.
{"formula": "ZnInAlS4", "space_group": "I-4", "property": "elastic stiffness", "method": {"name": "r²SCAN, from the stresses under strains of about 1% with the atoms relaxed, at 0 K", "program": "dft", "known_error": "In our tests of r²SCAN on semiconductors and insulators without moments, the bulk modulus was typically 6% from the measured one (167 crystals), and the shear modulus 4%, mostly too high (57)."}, "notes": ["The constants are the independent ones, in Voigt's notation, with x along a and y in the plane of a and b.", "The first three moduli are a polycrystal's, as Hill's means of Reuss's and Voigt's bounds, and they give the sound speeds and the Debye temperature. The hydrostatic bulk modulus is a single crystal's, in the limit of zero pressure. The minimum conductivity is Cahill's estimate of what vibrations alone would carry in the same solid fully disordered, at high temperature, and isn't the crystal's.", "An elastically stable crystal can still have unstable vibrations.", "The remaining notes are on the crystal's structure and ground state.", "The gap in r²SCAN is typically 20 to 30% too narrow, by our tests."], "structure": {"cell": {"a": 5.526, "c": 10.413}, "sites": [["Zn", "2a", 0, 0, 0], ["In", "2b", 0, 0, 0.5], ["Al", "2c", 0, 0.5, 0.25], ["S", "8g", 0.2345, 0.2444, 0.1354]], "relaxed_in": "r²SCAN", "starting_structure": "a calculated one, made by putting other elements into a structure from the Materials Project or the Crystallography Open Database and relaxing it with the learned potential PET-OMat"}, "values": {"bulk_modulus_GPa": 44.9, "shear_modulus_GPa": 24.8, "young_modulus_GPa": 62.7, "poisson_ratio": 0.27, "elastically_stable": true, "elastic_constants_GPa": {"C11": 63.8, "C12": 31.2, "C13": 37.5, "C33": 65.1, "C44": 37.2, "C66": 33.4, "C16": -0.8}, "density_g_per_cm3": 3.5, "hydrostatic_bulk_modulus_GPa": 44.8, "bulk_modulus_bounds_GPa": [44.8, 45.0], "shear_modulus_bounds_GPa": [22.2, 27.3], "universal_anisotropy_index": 1.2, "bulk_over_shear_modulus": 1.81, "young_moduli_along_x_y_z_GPa": [40.0, 40.0, 35.5], "linear_compressibilities_along_x_y_z_per_TPa": [8.19, 8.19, 5.93], "longitudinal_sound_speed_km_per_s": 4.72, "transverse_sound_speed_km_per_s": 2.66, "mean_sound_speed_km_per_s": 2.96, "debye_temperature_K": 311, "minimum_lattice_thermal_conductivity_W_per_m_K": 0.7}, "ground_state": {"method": "r²SCAN", "program": "dft", "energy_above_hull_meV_per_atom": 3, "magnetic_order": "none"}, "run_times": {"this_property": ["r²SCAN relaxation in a fixed cell for the elastic constants, 3 runs (7 atoms, 128 k-points): from 10 s (4 steps) to 14 s (5 steps) on 16 vCPUs (AMD EPYC), summing to 38 s.", "r²SCAN relaxation in a fixed cell for the elastic constants, 2 runs (7 atoms, 128 k-points): 8 s (1 step) and 25 s (4 steps) on 4 vCPUs (AMD EPYC).", "Together these used 12 vCPU-minutes."]}}